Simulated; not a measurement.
{"formula": "HoWO4Br", "space_group": "P-1", "property": "band gap", "method": {"name": "HSE06, without phonons or spin–orbit coupling, but for the values that name the coupling", "program": "our DFT code", "known_error": "In our tests on 25 oxides of early transition metals to which it gave 2 to 4 eV, HSE06 missed the measured gap, mostly an edge of absorption, by 0.4 eV on average, and was usually too wide."}, "notes": ["Real 4f levels can lie within the gap, and absorb light below it.", "Coordinates of k are in the reciprocal axes of the conventional cell.", "The remaining notes are on the crystal's structure and ground state.", "Ho is calculated as trivalent, with its 4f electrons held in the core, so their moment and levels are left out. Its PAW file is pslibrary's, regenerated with an added f projector that was set by agreement with VASP.", "The ground state's values with spin–orbit coupling are our DFT code's without it, plus the changes that VASP finds in r²SCAN, since our DFT code can't add it with our PAW files that hold 4f electrons in the core."], "values": {"band_gap_eV": 3.7, "gap_type": "indirect", "valence_top_at": "zone-boundary point k = (0, 0.5, −0.5)", "conduction_bottom_at": "zone-boundary point k = (0.5, 0, −0.5)", "least_direct_gap_eV": 3.95, "least_direct_gap_at": "zone-boundary point k = (0, 0.5, −0.5)", "band_gap_with_spin_orbit_eV": 3.63, "least_direct_gap_with_spin_orbit_eV": 3.87}, "structure": {"cell": {"a": 6.936, "b": 7.213, "c": 10.828, "alpha": 102.52, "beta": 108.31, "gamma": 95.06}, "sites": [["Ho", "2i", 0.1235, 0.336, 0.2348], ["Ho", "2i", 0.1674, 0.1014, 0.7317], ["W", "2i", 0.2244, 0.8168, 0.1329], ["W", "2i", 0.2676, 0.585, 0.6253], ["O", "2i", 0.0913, 0.0092, 0.1847], ["O", "2i", 0.149, 0.6283, 0.1981], ["O", "2i", 0.1572, 0.7791, 0.7033], ["O", "2i", 0.1519, 0.7369, 0.9566], ["O", "2i", 0.1607, 0.5018, 0.4467], ["O", "2i", 0.229, 0.3931, 0.6969], ["O", "2i", 0.4654, 0.3474, 0.3333], ["O", "2i", 0.5064, 0.1096, 0.7964], ["Br", "2i", 0.2359, 0.9887, 0.4786], ["Br", "2i", 0.3133, 0.2782, 0.0172]], "relaxed_in": "r²SCAN", "starting_structure": "a calculated one from the Materials Project"}, "ground_state": {"method": "r²SCAN", "program": "our DFT code", "energy_above_hull_meV_per_atom": 0, "band_gap_eV": 2.94, "band_gap_with_spin_orbit_eV": 2.87, "magnetic_order_without_4f_moments": "none"}, "notes_on_the_results": {"notes": ["The gap with spin–orbit coupling is HSE06's, less the 0.07 eV that the coupling takes from the gap in VASP's r²SCAN on this structure. That is only an estimate. The least direct gap with it is estimated in the same way. The coupling can't be added in our DFT code, since our PAW files with 4f electrons in the core are only scalar-relativistic."]}, "run_times": {"this_property": ["Our DFT code, HSE06 single point with band energies (28 atoms, 24 k-points, bands at 4 k-points): 5.3 min on 32 vCPUs (AMD EPYC)."]}}